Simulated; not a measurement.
{"formula": "Ba2MnHfTe5", "space_group": "Cmc2_1", "property": "relaxed structure and formation energy", "method": {"name": "r²SCAN+rVV10", "program": "dft"}, "notes": ["A learned potential took the relaxation's first steps, and DFT finished it. No distortion of lower symmetry was looked for, except any that an order of spins or orbitals brings, so the crystal may be unstable against one.", "The values with spin–orbit coupling rest on a further run, with no atom moved and the spins started along c. All the others leave it out.", "The hull is built from a list of measured and predicted phases of these elements, in the same method. Most of those were relaxed by a learned potential and then loosely by DFT, which in a few left the potential's cell as it was.", "In our tests the cohesive energies of 22 transition metals missed by 0.4 eV per atom on average, and a compound carries its elements' errors in proportion.", "A label such as Ba1 counts that element's sites, in the structure's order.", "Our list of phases has no other structure of this formula, so none was compared.", "Its gap is called direct or indirect in the zone of the magnetic cell, which is twice as large as the crystal's primitive cell and folds its bands.", "Without a U, the gap in r²SCAN+rVV10 of a compound with moments on an open d shell can be several times too narrow.", "With spin–orbit coupling a gap in r²SCAN+rVV10 is usually too narrow, so it needn't be nearer the real one than the gap without.", "r²SCAN+rVV10 can choose the wrong magnetic order, or give one to a crystal that really has none."], "caution": "Some of these results are doubtful; see the notes after them.", "values": {"formation_energy_eV_per_atom": -1.367, "energy_above_hull_meV_per_atom": 38, "cohesive_energy_eV_per_atom": 4.38, "band_gap_eV": 0.47, "gap_is_direct": false, "least_direct_gap_eV": 0.56, "density_g_per_cm3": 6.19, "volume_Å3_per_atom": 34.16, "magnetic_order": "antiferromagnetic", "kind_of_order_is_decided_in_this_method": true, "net_moment_μB_per_formula_unit": 0.0, "formation_energy_with_spin_orbit_eV_per_atom": -1.36, "band_gap_with_spin_orbit_eV": 0.3, "dimensions_of_bonding": 3, "is_polar": true, "nearest_neighbours_Å": {"Mn–Te": 2.64, "Hf–Te": 2.85, "Ba–Te": 3.38}, "neighbours": {"Ba1": "8 Te at 3.38 to 3.90 Å", "Ba2": "8 Te at 3.40 to 3.99 Å", "Mn": "4 Te (1 at 2.64, 2 at 2.70 and 1 at 2.77 Å) [MnTe₄ tetrahedron, angles 101 to 118°]", "Hf": "6 Te at 2.85 to 3.01 Å [HfTe₆ octahedron, angles 83 to 98°]", "Te1": "2 Mn at 2.70 Å, 1 Hf at 2.91 Å and 2 Ba at 3.90 and 3.99 Å", "Te2": "1 Mn at 2.77 Å, 2 Hf at 3.01 Å and 3 Ba (1 at 3.63 and 2 at 3.79 Å)", "Te3": "2 Hf at 2.93 Å (98° apart) and 3 Ba (1 at 3.49 and 2 at 3.56 Å)", "Te4": "1 Hf at 2.85 Å and 4 Ba (2 at 3.47 and 2 at 3.49 Å)", "Te5": "1 Mn at 2.64 Å and 4 Ba (2 at 3.38 and 2 at 3.40 Å)"}, "shortest_distances_of_other_pairs_Å": {"Mn–Hf": 3.7}, "lowest_mixture_of_other_formulas": [{"formula": "Ba2MnTe3", "space_group": "Pnma", "share_of_atoms": 0.667, "formation_energy_eV_per_atom": -1.617, "structure_is_from": "the Materials Project"}, {"formula": "HfTe2", "space_group": "P-3m1", "share_of_atoms": 0.333, "formation_energy_eV_per_atom": -0.981, "structure_is_from": "the Materials Project"}], "energy_above_that_mixture_meV_per_atom": 38}, "structure": {"cell": {"a": 4.433, "b": 19.961, "c": 13.895}, "sites": [["Ba", "4a", 0, 0.1248, 0], ["Ba", "4a", 0, 0.1145, 0.3745], ["Mn", "4a", 0, 0.433, 0.1248], ["Hf", "4a", 0, 0.2045, 0.7059], ["Te", "4a", 0, 0.06, 0.735], ["Te", "4a", 0, 0.3018, 0.0601], ["Te", "4a", 0, 0.2879, 0.3434], ["Te", "4a", 0, 0.3469, 0.6902], ["Te", "4a", 0, 0.4998, 0.9605]], "relaxed_in": "r²SCAN+rVV10", "before_relaxation": {"source": "a calculated one from the Alexandria database", "space_group": "Cmc2_1", "cell": {"a": 4.619, "b": 19.939, "c": 13.223}, "sites": [["Ba", "4a", 0, 0.1113, 0], ["Ba", "4a", 0, 0.1208, 0.374], ["Mn", "4a", 0, 0.3993, 0.1605], ["Hf", "4a", 0, 0.1999, 0.6818], ["Te", "4a", 0, 0.0526, 0.7268], ["Te", "4a", 0, 0.292, 0.0346], ["Te", "4a", 0, 0.3087, 0.3212], ["Te", "4a", 0, 0.3433, 0.6878], ["Te", "4a", 0, 0.4817, 0.995]]}}, "notes_on_the_results": {"notes": ["The crystal's relaxation moved far from the starting structure.", "Through its 8 Te, Ba1 shares faces with 3 Ba and 1 Hf, edges with 3 Ba and 2 Hf, and corners with 4 Ba, 5 Mn and 2 Hf. Through its 8 Te, Ba2 shares faces with 3 Ba, edges with 3 Ba, 2 Mn and 3 Hf, and corners with 4 Ba, 2 Mn and 3 Hf. Through its 4 Te, Mn shares edges with 2 Ba and 2 Hf, and corners with 7 Ba and 2 Mn (Mn–Te–Mn 110°). Through its 6 Te, Hf shares a face with 1 Ba, edges with 5 Ba, 2 Mn and 2 Hf, and corners with 5 Ba.", "The formation energy is relative to bcc Ba, antiferromagnetic δ-Mn (lower in r²SCAN+rVV10 than its usual form), hcp Hf and trigonal Te.", "Its band edges weren't searched for again with spin–orbit coupling, so its gap with that may be too wide."], "on_the_method": {"known_error": "On compounds with a large volume per atom in our tests, it missed measured formation enthalpies by 0.06 eV per atom and volumes by 1.7% on average. Its competing phases and elements may have used any of our builds. Put on one zero, their energies agreed within 0.13 meV per atom in nine of ten, but about one magnetic run in fifty ended in another state."}}, "run_times": {"relaxation_and_ground_state": ["The learned potential PET-OMat, first guess at the structure, which DFT may not use (18 atoms): 9 s on 4 vCPUs (Intel Xeon).", "r²SCAN+rVV10 single point (18 atoms, 20 k-points, spin-polarised): 58 s on 4 vCPUs (AMD EPYC).", "r²SCAN+rVV10 single point, 22 runs (spin-polarised): from 24 s (18 atoms, 81 k-points, light settings) to 2.2 min (36 atoms, 40 k-points) on 16 vCPUs, summing to 24 min.", "r²SCAN+rVV10 relaxation, 4 runs (spin-polarised): from 64 s (18 atoms, 80 k-points, 4 steps) to 5.2 min (36 atoms, 40 k-points, 9 steps) on 16 vCPUs, summing to 11 min.", "r²SCAN+rVV10 single point with band energies, 4 runs (36 atoms, spin-polarised): from 87 s (12 k-points, bands at 13 k-points) to 4.6 min (40 k-points, bands at 58 k-points) on 16 vCPUs, summing to 11 min.", "r²SCAN+rVV10+SOC single point with band energies (36 atoms, 12 k-points, bands at 13 k-points): 4.7 min on 16 vCPUs (AMD EPYC).", "Together these used 13 vCPU-hours."]}}